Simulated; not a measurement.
{"formula": "YSc3S6", "space_group": "P2_1/m", "property": "Seebeck coefficient against doping and temperature", "of": {"carriers": "electrons"}, "method": {"name": "Boltzmann equation at a constant relaxation time, on r²SCAN's bands with spin–orbit coupling", "program": "The DFT code and BoltzTraP2 26.3.1", "known_error": "In our only tests with gaps over 1 eV in r²SCAN, on three oxides and TiCoSb, whose gaps reach 2.2 eV, it fell short of all 14 measured coefficients, typically by a third. Our checks add no k-points between the lines that a note describes, so a value can occasionally be off by several times what they show, above all where many bands cross near an edge, as in a supercell."}, "notes": ["Each mass is that of one parabolic band with as many electrons and the same conductivity or Seebeck coefficient. Those are of the electrons alone, and count the undoped crystal's own among them.", "The values without an axis are for grains of all orientations side by side. In so low a symmetry the axes are the conductivity's principal ones, which are found anew at each doping and temperature.", "While one sign of carrier conducts, the coefficient depends on how the relaxation time changes with energy, and not on its length. The second set of values has scattering in proportion to the density of states, which in doped crystals missed measurements by more, nearly always falling short, and sometimes had the wrong sign.", "The highest power factor is sought among the dopings of 10¹⁷ to 10²¹ per cm³ that give the coefficient the carriers' own sign, and leave the Fermi level within 0.5 eV of the gap.", "Doping only moves the Fermi level in the static crystal's bands, which is crude at 10²¹ per cm³. Phonon drag and polarons are left out, and whether the crystal can be so doped or so heated isn't calculated."], "caution": "Some of these results are doubtful; see the notes after them.", "values": {"net_doping_per_cm3": [1e+18, 1e+19, 1e+20, 1e+21], "seebeck_coefficient_microvolt_per_K": {"300 K": [-496, -300, -123, -17], "600 K": [-578, -380, -188, -41], "900 K": [-563, -422, -227, -63]}, "seebeck_coefficient_with_scattering_by_density_of_states_microvolt_per_K": {"300 K": [-453, -257, -86, -16], "600 K": [-536, -339, -153, -30], "900 K": [-521, -388, -198, -44]}, "seebeck_coefficient_by_axis_microvolt_per_K": {"best conducting": {"300 K": [-496, -300, -126, -19], "600 K": [-586, -388, -198, -43], "900 K": [-610, -434, -239, -66]}, "second": {"300 K": [-492, -296, -121, -7], "600 K": [-568, -370, -178, -27], "900 K": [-487, -405, -209, -49]}, "third": {"300 K": [-503, -306, -116, -8], "600 K": [-560, -361, -160, -39], "900 K": [-464, -390, -193, -67]}}, "conductivity_over_relaxation_time_1e18_per_ohm_m_s": {"300 K": [0.032, 0.32, 3.0, 18], "600 K": [0.029, 0.29, 2.8, 19], "900 K": [0.028, 0.26, 2.5, 19]}, "conductivity_over_relaxation_time_by_axis_1e18_per_ohm_m_s": {"best conducting": {"300 K": [0.058, 0.58, 5.6, 45], "600 K": [0.054, 0.54, 5.3, 44], "900 K": [0.054, 0.52, 5.1, 43]}, "second": {"300 K": [0.022, 0.22, 2.1, 7.4], "600 K": [0.019, 0.19, 1.8, 8.3], "900 K": [0.018, 0.16, 1.6, 8.5]}, "third": {"300 K": [0.015, 0.15, 1.4, 2.5], "600 K": [0.013, 0.13, 1.2, 3.3], "900 K": [0.012, 0.1, 0.93, 3.9]}}, "undoped_seebeck_coefficient_microvolt_per_K": {"600 K": 125, "900 K": 73}, "undoped_seebeck_coefficient_with_scattering_by_density_of_states_microvolt_per_K": {"600 K": 234, "900 K": 127}, "undoped_seebeck_coefficient_by_axis_microvolt_per_K": {"best conducting": {"600 K": 657, "900 K": 447}, "second": {"600 K": -468, "900 K": -323}, "third": {"600 K": 41, "900 K": 110}}, "undoped_conductivity_over_relaxation_time_1e18_per_ohm_m_s": {"600 K": 0.00023, "900 K": 0.011}, "undoped_conductivity_over_relaxation_time_by_axis_1e18_per_ohm_m_s": {"best conducting": {"600 K": 0.00031, "900 K": 0.013}, "second": {"600 K": 0.00027, "900 K": 0.013}, "third": {"600 K": 0.00012, "900 K": 0.0051}}, "undoped_carriers_of_each_sign_per_cm3": {"600 K": 3500000000000000.0, "900 K": 1.8e+17}, "fermi_level_above_the_conduction_band_bottom_eV": {"300 K": [-0.09, -0.02, 0.07, 0.34], "600 K": [-0.23, -0.1, 0.03, 0.34], "900 K": [-0.38, -0.21, -0.01, 0.33]}, "conductivity_mass_in_electron_masses": {"300 K": [0.89, 0.89, 0.92, 1.5], "600 K": [0.97, 0.98, 1.0, 1.5], "900 K": [1.1, 1.1, 1.1, 1.5]}, "seebeck_mass_in_electron_masses": {"300 K": [1.0, 1.0, 1.0, 0.56], "600 K": [0.96, 0.96, 0.94, 0.68], "900 K": [0.89, 0.89, 0.87, 0.72]}, "highest_power_factor_over_relaxation_time_1e10_W_per_m_K2_s": {"300 K": 4.7, "600 K": 10, "900 K": 14}, "doping_at_that_power_factor_per_cm3": {"300 K": 7e+19, "600 K": 1e+20, "900 K": 2e+20}, "seebeck_coefficient_at_that_power_factor_microvolt_per_K": {"300 K": -144, "600 K": -164, "900 K": -171}, "gap_of_these_bands_eV": 1.03}, "structure": {"cell": {"a": 10.63, "b": 3.762, "c": 10.804, "beta": 109.54}, "sites": [["Y", "2e", 0.0488, 0.25, 0.1974], ["Sc", "2e", 0.1612, 0.25, 0.5878], ["Sc", "2e", 0.441, 0.25, 0.3348], ["Sc", "2e", 0.682, 0.25, 0.9992], ["S", "2e", 0.1177, 0.25, 0.965], ["S", "2e", 0.3929, 0.25, 0.559], ["S", "2e", 0.4744, 0.25, 0.1129], ["S", "2e", 0.7335, 0.25, 0.7697], ["S", "2e", 0.7995, 0.25, 0.2504], ["S", "2e", 0.92, 0.25, 0.5913]], "relaxed_in": "r²SCAN", "starting_structure": "a calculated one from the Alexandria database"}, "ground_state": {"method": "r²SCAN", "program": "dft", "energy_above_hull_meV_per_atom": 30, "magnetic_order": "none"}, "notes_on_the_results": {"notes": ["The undoped crystal's own electrons and holes change the coefficient by 10 μV/K or more up to 10¹⁸ per cm³ at 900 K, and the second set's often at heavier doping and lower temperature too. Those values hang on the gap, and on giving electrons and holes the same relaxation time. r²SCAN usually makes a gap too narrow. HSE06 gives these bands a gap of 1.55 eV.", "The bands have a gap of 1.03 eV, against a gap of 1.03 eV without spin–orbit coupling.", "Within 0.3 eV of their bottom, the conduction bands have minima at Γ (one valley).", "The sums count the calculated bands' states within 1.2 eV of the band edges, with BoltzTraP2's limit on the Fermi function's argument (fd._FD_XMAX) set to 60. For the second set, our script finds the mean squared velocity at each energy in bins of 0.005 meV, on up to eight randomly shifted k-meshes.", "BoltzTraP2 interpolated the bands from 366 k-points that symmetry leaves distinct, and misses further points near the edges by about 1 meV. The crystal's lattice planes lie up to 10.2 Å apart, so each k-point near a band edge was put on a line of 12 across the zone, at right angles to those planes. As a check, the sums were repeated with lines of half as many, and with a Fourier series that is smoother from one line to the next, each time with other random shifts. That changes the given tables of Seebeck coefficients and conductivities by 4% or less, with a coefficient's size taken as at least 86 μV/K and at most 500.", "The undoped values hang on the gap, and the coefficient above all on the assumption that electrons and holes have the same relaxation time. At 600 K they hold only for a perfect crystal, since a real one's defects can outnumber so few carriers. At 300 K so few carriers cross the gap that they aren't given.", "The remaining notes are on the crystal's structure and ground state.", "The crystal lies 30 meV per atom above another structure of this formula, one from our own calculations in space group C2/m.", "At its size, the gap in r²SCAN is typically 20 to 40% too narrow, by our tests, and can be under half the real one."]}, "run_times": {"this_property": ["r²SCAN+SOC single point with band energies, 3 runs (20 atoms, 24 k-points): from 29 s (bands at 30 k-points) to 57 s (bands at 82 k-points) on 16 vCPUs, summing to 2.1 min.", "r²SCAN+SOC single point with band energies (20 atoms, 24 k-points, bands at 213 k-points): 2.6 min on 16 vCPUs (Intel Xeon).", "BoltzTraP2, band interpolation and Boltzmann transport, 3 runs (20 atoms, 13 bands): from 13 s to 17 s (both of those: 366 irreducible k-points) on 4 vCPUs (AMD EPYC), summing to 43 s.", "BoltzTraP2, band interpolation and search for valleys (20 atoms, 13 bands, 159 irreducible k-points): 2 s on 4 vCPUs (Intel Xeon).", "Together these used 79 vCPU-minutes."]}}